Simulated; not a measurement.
{"formula": "Sr2CaSe3", "space_group": "Immm", "property": "band gap under pressure", "method": {"name": "r²SCAN+rVV10, from cells of slightly less and more volume with the shape and atoms relaxed, at 0 K", "program": "dft", "known_error": "In our tests of r²SCAN on nine mostly stiff crystals without moments, the gap's dE/d ln V was on average 1.0 eV from the measured one and its dE/dP 7 meV per GPa, though a soft crystal's error per GPa can be many times that."}, "notes": ["The remaining notes are on the crystal's structure and ground state.", "The gap in r²SCAN+rVV10 is typically 20 to 30% too narrow, by our tests."], "structure": {"cell": {"a": 4.332, "b": 6.15, "c": 13.011}, "sites": [["Sr", "4i", 0, 0, 0.3326], ["Ca", "2a", 0, 0, 0], ["Se", "2d", 0.5, 0, 0.5], ["Se", "4j", 0.5, 0, 0.1593]], "relaxed_in": "r²SCAN+rVV10", "starting_structure": "a calculated one from the Alexandria database"}, "values": {"gap_slope_with_pressure_meV_per_GPa": -44.7, "gap_slope_with_log_volume_eV": 2.18, "least_direct_gap_slope_with_log_volume_eV": 1.47, "hydrostatic_bulk_modulus_GPa": 48.7}, "ground_state": {"method": "r²SCAN+rVV10", "program": "dft", "energy_above_hull_meV_per_atom": 14, "band_gap_eV": 2.54, "magnetic_order": "none"}, "notes_on_the_results": {"notes": ["With 2% less and more volume (steps of 0.02 in ln V), and the shape and atoms relaxed, the pressure changes by +1.02 and −0.93 GPa, which is a bulk modulus of 48.7 GPa. Each 1% of volume changes a by 0.33%, b by 0.34% and c by 0.33%.", "The r²SCAN+rVV10 gap changes by −44 meV when squeezed and by +43 meV when stretched, so dE/d ln V is 2.18 eV and dE/dP is −44.7 meV per GPa.", "The least direct gap changes by −30 meV when squeezed and by +29 meV when stretched, so its dE/d ln V is 1.47 eV and its dE/dP is −30.1 meV per GPa."]}, "run_times": {"this_property": ["r²SCAN+rVV10 relaxation in a fixed cell, 6 runs (6 atoms, 240 k-points): from 6 s (1 step) to 9 s (3 steps) on 16 vCPUs (AMD EPYC), summing to 44 s.", "r²SCAN+rVV10 single point with band energies, 3 runs (6 atoms, bands at 47 k-points): from 10 s to 11 s (both of those: 48 k-points) on 4 vCPUs (AMD EPYC), summing to 32 s.", "Together these used 14 vCPU-minutes."]}}